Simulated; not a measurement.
{"material": "amorphous Si₈₀B₂₀ oxynitride with 30% N", "nominal_atomic_percent": {"B": 7.54, "N": 18.69, "O": 43.61, "Si": 30.16}, "how_its_cells_were_made": "The learned potential PET-MAD-S 1.6 cooled 6 melts of about 100 atoms (starting temperature 4200 to 4500 K) at 120 K/ps, with its pressure corrected to DFT's, to 45% of their starting temperature, and then to 300 K in a few ps. VASP, in r²SCAN+rVV10 without spin, then relaxed each glass's atoms and volume at 0 K. Springs kept the hot anions from pairing. So fast a quench leaves more disorder than a real glass has, and the composition may really crystallise or unmix.", "caution": "Some of these results are doubtful; see the notes after them.", "cell": "Number 3 of 6. One cell's values scatter about the glass's.", "atoms_in_the_cell": {"B": 7, "N": 19, "O": 44, "Si": 31}, "structure": {"method": "A learned potential's quench, last relaxed in r²SCAN+rVV10 by our DFT code.", "cubic_cell_side_angstrom": 11.138, "positions_angstrom": {"B": [[11.06, 7.99, 4.36], [5.36, 8.9, 9.51], [3.58, 3.68, 8.54], [9.51, 9.13, 9.51], [10.48, 1.42, 4.56], [0.09, 6.72, 10.83], [1.64, 2.56, 9.12]], "N": [[3.62, 6.78, 4.0], [1.26, 2.03, 7.86], [2.58, 1.08, 5.46], [9.77, 1.04, 7.28], [7.86, 9.17, 4.02], [8.55, 7.93, 9.67], [8.15, 8.13, 6.72], [9.01, 1.37, 4.61], [10.76, 9.0, 3.4], [3.17, 2.8, 9.43], [10.07, 9.6, 8.4], [10.29, 3.82, 8.16], [8.25, 8.25, 1.74], [11.14, 5.59, 9.83], [0.76, 10.27, 1.27], [6.61, 1.46, 2.76], [9.74, 9.49, 10.9], [0.09, 2.4, 5.46], [2.5, 4.23, 5.15]], "O": [[1.71, 9.91, 9.93], [5.21, 2.26, 0.29], [9.37, 10.7, 2.07], [2.91, 4.51, 2.38], [5.75, 6.73, 5.78], [3.3, 9.28, 5.47], [5.48, 10.95, 0.97], [6.25, 8.82, 8.52], [1.59, 2.52, 3.27], [6.08, 4.33, 6.55], [0.05, 0.57, 3.74], [9.43, 3.49, 10.9], [6.89, 6.31, 8.17], [1.29, 5.04, 7.45], [7.47, 3.45, 4.31], [5.5, 8.8, 2.32], [4.98, 4.77, 4.01], [2.62, 2.32, 0.8], [1.19, 7.75, 4.8], [10.02, 7.19, 4.8], [3.26, 9.18, 0.85], [8.24, 5.62, 5.98], [10.24, 1.11, 0.23], [4.63, 11.06, 4.05], [7.49, 2.29, 6.71], [3.75, 4.55, 7.64], [9.01, 2.61, 2.18], [3.13, 0.08, 7.93], [6.53, 6.77, 3.33], [2.92, 6.77, 6.47], [0.81, 2.99, 10.09], [10.32, 6.58, 7.32], [7.64, 1.47, 0.26], [2.17, 10.28, 3.48], [1.15, 7.63, 11.03], [7.48, 10.85, 6.24], [4.09, 2.2, 2.91], [10.13, 6.87, 0.49], [0.87, 10.68, 6.8], [3.64, 0.41, 10.39], [5.65, 8.72, 10.84], [9.79, 9.97, 5.75], [5.41, 2.13, 5.19], [4.07, 9.2, 9.17]], "Si": [[6.26, 1.22, 1.08], [2.76, 7.76, 5.15], [2.79, 2.88, 2.28], [8.22, 9.5, 5.69], [6.94, 8.25, 2.84], [1.97, 0.69, 7.01], [3.36, 5.05, 3.84], [2.59, 5.2, 6.57], [6.76, 5.79, 6.66], [10.6, 3.92, 9.88], [0.63, 10.36, 3.0], [3.17, 10.73, 4.66], [3.1, 10.44, 9.33], [4.89, 9.43, 0.97], [8.06, 2.19, 3.44], [10.33, 10.71, 0.71], [5.21, 1.41, 3.76], [11.01, 5.4, 8.12], [1.73, 2.56, 4.89], [10.43, 10.54, 7.19], [8.42, 1.06, 6.23], [5.31, 6.35, 4.27], [7.53, 7.83, 8.34], [8.98, 8.02, 0.21], [9.23, 6.9, 6.17], [3.74, 1.93, 10.85], [6.61, 3.12, 5.65], [1.69, 9.17, 0.27], [9.14, 9.29, 2.86], [10.79, 2.42, 7.2], [9.07, 2.16, 0.62]]}}, "density": {"method": "The volume that VASP's r²SCAN+rVV10 gave after the learned potential's quench.", "known_error": "It was 4% from the measured density (root mean square) in 45 oxide glasses and dense films.", "g_per_cm3": 2.3}, "thermal_conductivity": {"method": "Calculated by the harmonic theory of Allen and Feldman, in r²SCAN+rVV10 without spin, by our plane-wave PAW DFT code. That relaxed the cell's atoms again at its volume, to 0.003 eV/Å, and found its force constants by perturbation theory, at 500 eV and Γ. They were interpolated to 4×4×4 wavevectors, with the long-ranged forces of the Born charges. A mode's diffusivity sums its couplings to the others by the heat flux, and we gave that sum's delta function a Gaussian's standard deviation of 1.7 meV, which is four spacings of the lower half of the modes. The modes have Bose–Einstein statistics, and the structure is frozen at every temperature. Anharmonicity, the long free paths of sound waves, any electrons' heat and a film's interfaces are left out.", "known_error": "It usually reads low, and it failed its check on films. For about 55 bulk oxide glasses at room temperature, it gave a median 0.8 of the measured value, and 0.65 to 1.1 for eight in ten. About a quarter of those were measured as diffusivities, which we multiplied by our own heat capacities. For 19 oxide and nitride films the median was 0.8 too, but that range was 0.5 to 1.6, and it predicted the changes between one laboratory's films no better than assuming none. In–Zn and In–Ga–Zn oxides read 0.45 to 0.75, and no oxide of Hf or Zr could be checked. Other temperatures are nearly unchecked, and the cold values can be much lower still, as Si₃N₄'s was at 100 K.", "at_300_k_w_per_m_k": 0.862, "along_x_y_and_z_at_300_k_w_per_m_k": [0.937, 0.781, 0.869], "by_temperature_w_per_m_k": {"100 K": 0.373, "150 K": 0.552, "200 K": 0.685, "250 K": 0.785, "300 K": 0.862, "400 K": 0.972, "500 K": 1.04, "600 K": 1.09}}, "dielectric_response": {"method": "Perturbation theory in r²SCAN+rVV10 by our DFT code, on a shifted 2×2×2 mesh, with the ions' part from the harmonic modes at Γ. One soft mode can dominate that part in a cell.", "known_error": "These weren't themselves checked against measurements. In 356 oxide cells both constants were a median 2% above those of a method in VASP, whose static constant erred by about 25% against measured oxides. That one was 1.6 to 1.8 times too high for five of nine films with much La or Zr, and only 0.4 to 0.6 of the four highest measured constants, those of Nb₂O₅, SrTa₂O₆, LaLuO₃ and a bismuth borate.", "electronic_dielectric_constant": 2.53, "static_dielectric_constant": 4.56, "mean_born_charges_e": {"B": 2.12, "N": -2.04, "O": -1.68, "Si": 3.15}}, "notes_on_the_results": {"caution": ["In this cell, as last relaxed in r²SCAN+rVV10 by our DFT code, boron has only two neighbours within 2 Å at 1 of 7 sites. The learned potential's fast quench often leaves such atoms, which a real glass needn't have. In r²SCAN+rVV10, cells with them typically have a harmonic mode at 1,800 to 2,100 cm⁻¹, which cells without them lack."]}, "run_times": ["r²SCAN+rVV10 relaxation, perturbation theory with a field and Allen–Feldman sums in our DFT code (101 atoms): 387 s on 16 vCPUs (AMD EPYC)."]}